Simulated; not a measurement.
{"formula": "Cs2Hf(BO3)2", "space_group": "R-3m", "property": "band gap", "method": {"name": "HSE06, without phonons or spin–orbit coupling, but for the values that name the coupling", "program": "dft", "known_error": "In our tests on crystals other than halides to which it gave 4 to 6 eV, HSE06 missed 14 measured band gaps by 0.4 eV on average, nearly always too narrow, and 28 edges of absorption by as much, either way."}, "notes": ["The change that spin–orbit coupling makes to the gap is from HSE06 made self-consistent with it."], "caution": "The crystal's structure or ground state is in some doubt; see the notes after the results.", "structure": {"cell": {"a": 5.354, "c": 20.263}, "sites": [["Cs", "6c", 0, 0, 0.2119], ["Hf", "3a", 0, 0, 0], ["B", "6c", 0, 0, 0.3905], ["O", "18h", 0.1489, 0.8511, 0.608]], "relaxed_in": "r²SCAN+rVV10", "starting_structure": "a calculated one, made by putting other elements into a structure from the Materials Project or the Crystallography Open Database and relaxing it with the learned potential PET-OMat"}, "values": {"band_gap_eV": 5.71, "gap_type": "direct", "valence_top_at": "Γ", "conduction_bottom_at": "Γ", "least_direct_gap_eV": 5.71, "band_gap_with_spin_orbit_eV": 5.71, "least_direct_gap_with_spin_orbit_eV": 5.71}, "ground_state": {"method": "r²SCAN+rVV10", "program": "dft", "energy_above_hull_meV_per_atom": 0, "band_gap_eV": 4.47, "band_gap_with_spin_orbit_eV": 4.46, "magnetic_order": "none"}, "notes_on_the_results": {"notes": ["The remaining notes are on the crystal's structure and ground state.", "The crystal's strongest bonds, judged by their lengths, formed layers before its relaxation, and now form a three-dimensional network."]}, "run_times": {"this_property": ["HSE06 single point with band energies (11 atoms, 36 k-points, bands at 1 k-point): 8 s on 16 vCPUs (AMD EPYC).", "HSE06 single point (11 atoms, 25 k-points): 6 s on 16 vCPUs (AMD EPYC).", "HSE06+SOC single point (11 atoms, 25 k-points): 23 s on 16 vCPUs (AMD EPYC).", "Together these used 9.9 vCPU-minutes."]}}